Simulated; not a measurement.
{"subject": "Segregation of Ta in place of Al to the coincidence interface of NiAl(110) with Ru(0001)", "series": ["Guests in place of Al at the coincidence interface of NiAl(110) with Ru(0001), in which the guest changes", "Ta in place of Al at the interfaces of NiAl (CsCl type), in which the other material or the faces that meet changes"], "method": "Plane-wave PAW r²SCAN, at a cutoff of 480 eV, with no spin–orbit coupling, zero-point energy or entropy. The periodic cell has 172 sites and one guest for every 0.93 nm² of the interface, 8.1 Å from its images. Its size is fixed, and its second interface, whose atoms are held, is 14.3 Å away across the NiAl. The learned potential PET-MAD proposed forms at the interface from 85 starts. r²SCAN relaxed 9 of those forms, mostly the likeliest to be lowest. The perfect crystal, in a cell of 128 sites, was searched likewise. Throughout, the perfect crystal included, the guest replaces one Al atom. It may prefer another sort of site, which isn't compared here. A guest beside a vacancy wasn't tried, and a large one may lie lower there. Nor was it tried on the sites of the Ru or inside that, where it may lie lower. Relaxations ran to 0.015 eV/Å, looser than the program's default, on 4 k-points with a Gaussian smearing of 0.25 eV. Each energy is a single point on 25 k-points, at a smearing of 0.15 eV, with a search for lower electronic states, extrapolated to no smearing. In those the program solves a few k-points and interpolates to the rest, which isn't its default, and the search's trials take a coarser mesh. The other cells' meshes are about as dense. The other methods are such single points on r²SCAN's lowest structures, scaled to their own volume of NiAl: PBEsol (360 eV, lengths × 0.9993) and RPBE (360 eV, lengths × 1.0186). Neighbours are an element's atoms up to 1.25 times as far as its nearest. A segregation energy is a form's energy less that of the guest's lowest form in the perfect crystal, so a negative one means that the interface binds it. Whether the guest would dissolve or precipitate isn't tested.", "known_errors": "In our tests on 6 cases at interfaces, twice the area moved the lowest segregation energy by 0.04 eV on average (8% of the mean size, and at most 0.11 eV), and the change in the work of separation by 0.07 eV on average (8% of the mean size, and at most 0.18 eV). Harder searches on other potentials found a form over 0.05 eV lower, in the bulk or at the interface, in none of 20 random cases, and on the faces in 4 of 20. None of those tests had a compound wire or SiO2. ", "lab_check": "Too few measurements could be compared to pass or fail our segregation energies at interfaces. Against the only one, a loosely measured enthalpy at Al's interface with Al₂O₃, r²SCAN bound the guest too weakly, by 57% of the measured size.", "clean_interface": {"method": "r²SCAN", "surface_cells_of_wire_and_partner": [8, 15], "angle_between_their_shortest_lattice_vectors_deg": 30.0, "wire_strain_percent": 0, "partner_principal_strains_percent": [-0.2, -2.2], "wire_thickness_A": 14.3, "partner_thickness_A": 8.7, "wire_atoms_in_a_full_layer": 16, "wire_atoms_added_at_the_interface": 0, "wires_outer_layers": [{"atoms": 16, "spacing_from_the_partners_first_layer_A": 2.24}], "pairs_across_the_interface": {"Al-Ru": {"shortest_A": 2.43, "within_3.2_A": {"pairs_per_nm2": 25.9, "mean_A": 2.75}}, "Ni-Ru": {"shortest_A": 2.44, "within_3.24_A": {"pairs_per_nm2": 24.8, "mean_A": 2.77}}}, "work_of_separation_J_m2": 3.7, "work_of_parting_one_layer_within_the_wire_J_m2": 3.58, "found_by": "learned potentials' searches over translations and the number of the wire's formula units, with the lowest forms relaxed in r²SCAN. The orientation and termination were chosen, and the interface was kept sharp."}, "in_the_perfect_crystal": [{"form": "in place of Al", "r²SCAN": {"site_without_the_guest": {"neighbours": "8 Ni at a mean 2.48 Å and 6 Al at a mean 2.86 Å", "Voronoi_volume_A3": 11.7}, "guest_to_neighbours_A": {"Ni": [2.51, 2.51, 2.51, 2.51, 2.51, 2.51, 2.51, 2.51], "Al": [2.9, 2.9, 2.9, 2.9, 2.9, 2.9]}, "guest_Voronoi_volume_A3": 12.2, "largest_move_of_the_host_A": 0.04, "guest_Bader_charge_e": 1.15}}], "at_the_interface": [{"form": "in place of Al, 1.1 Å from the plane", "such_places_per_nm2": 2.16, "r²SCAN": {"site_without_the_guest": {"neighbours": "3 Ru at a mean 2.75 Å, 6 Ni at a mean 2.50 Å and 4 Al at a mean 2.91 Å", "Voronoi_volume_A3": 12.6}, "guest_to_neighbours_A": {"Ru": [2.4, 2.71, 2.99], "Ni": [2.51, 2.53, 2.57, 2.57, 2.58, 2.61], "Al": [2.83, 2.92, 2.97, 3.13]}, "guest_Voronoi_volume_A3": 13.2, "largest_move_of_the_host_A": 0.09, "guest_Bader_charge_e": 1.23, "segregation_energy_eV": -0.55}}, {"form": "in place of Al, 1.1 Å from the plane (the roomiest site)", "such_places_per_nm2": 2.16, "r²SCAN": {"site_without_the_guest": {"neighbours": "6 Ni at a mean 2.49 Å, 3 Ru at a mean 2.74 Å and 4 Al at a mean 2.90 Å", "Voronoi_volume_A3": 12.6}, "guest_to_neighbours_A": {"Ru": [2.41, 2.69, 2.89], "Ni": [2.48, 2.53, 2.59, 2.59, 2.6, 2.62], "Al": [2.83, 2.9, 3.0, 3.17]}, "guest_Voronoi_volume_A3": 13.2, "largest_move_of_the_host_A": 0.11, "guest_Bader_charge_e": 1.23, "segregation_energy_eV": -0.54}}, {"form": "in place of Al, 1.1 Å from the plane", "such_places_per_nm2": 2.16, "r²SCAN": {"site_without_the_guest": {"neighbours": "6 Ni at a mean 2.50 Å, 3 Ru at a mean 2.74 Å and 4 Al at a mean 2.88 Å", "Voronoi_volume_A3": 12.6}, "guest_to_neighbours_A": {"Ru": [2.45, 2.64, 2.98], "Ni": [2.51, 2.52, 2.57, 2.58, 2.59, 2.6], "Al": [2.85, 2.89, 2.97, 3.07]}, "guest_Voronoi_volume_A3": 13.2, "largest_move_of_the_host_A": 0.13, "guest_Bader_charge_e": 1.25, "segregation_energy_eV": -0.53}}, {"form": "in place of Al, 1.1 Å from the plane", "such_places_per_nm2": 2.16, "r²SCAN": {"site_without_the_guest": {"neighbours": "6 Ni at a mean 2.49 Å, 3 Ru at a mean 2.75 Å and 4 Al at a mean 2.88 Å", "Voronoi_volume_A3": 12.5}, "guest_to_neighbours_A": {"Ru": [2.48, 2.58, 2.94], "Ni": [2.5, 2.53, 2.55, 2.6, 2.61, 2.62], "Al": [2.87, 2.89, 2.93, 3.1]}, "guest_Voronoi_volume_A3": 13.1, "largest_move_of_the_host_A": 0.19, "guest_Bader_charge_e": 1.25, "segregation_energy_eV": -0.51}}, {"form": "in place of Al, 3.1 Å from the plane", "such_places_per_nm2": 1.08, "r²SCAN": {"site_without_the_guest": {"neighbours": "8 Ni at a mean 2.47 Å and 6 Al at a mean 2.87 Å", "Voronoi_volume_A3": 11.7}, "guest_to_neighbours_A": {"Ni": [2.47, 2.48, 2.51, 2.51, 2.51, 2.51, 2.53, 2.53], "Al": [2.87, 2.87, 2.89, 2.92, 2.92, 2.95]}, "guest_Voronoi_volume_A3": 12.1, "largest_move_of_the_host_A": 0.07, "guest_Bader_charge_e": 1.14, "segregation_energy_eV": -0.15}}, {"form": "in place of Al, 3.1 Å from the plane", "such_places_per_nm2": 1.08, "r²SCAN": {"site_without_the_guest": {"neighbours": "8 Ni at a mean 2.49 Å and 6 Al at a mean 2.86 Å", "Voronoi_volume_A3": 11.8}, "guest_to_neighbours_A": {"Ni": [2.5, 2.5, 2.51, 2.51, 2.51, 2.51, 2.53, 2.53], "Al": [2.85, 2.85, 2.88, 2.92, 2.92, 2.95]}, "guest_Voronoi_volume_A3": 12.2, "largest_move_of_the_host_A": 0.06, "guest_Bader_charge_e": 1.14, "segregation_energy_eV": -0.1}}, {"form": "in place of Al, 3.2 Å from the plane (the tightest site)", "such_places_per_nm2": 1.08, "r²SCAN": {"site_without_the_guest": {"neighbours": "8 Ni at a mean 2.46 Å and 6 Al at a mean 2.92 Å", "Voronoi_volume_A3": 11.5}, "guest_to_neighbours_A": {"Ni": [2.39, 2.41, 2.51, 2.51, 2.51, 2.52, 2.52, 2.52], "Al": [2.88, 2.89, 2.9, 2.9, 3.05, 3.06]}, "guest_Voronoi_volume_A3": 12.0, "largest_move_of_the_host_A": 0.07, "guest_Bader_charge_e": 1.14, "segregation_energy_eV": -0.05}}], "lowest_form": {"segregation_energy_eV": {"r²SCAN": -0.55, "PBEsol": -0.51, "RPBE": -0.49}, "agreement": "The methods agree on the sign. In r²SCAN, PBEsol and RPBE the interface binds the guest. They span 0.06 eV, or 11% of the largest."}, "cohesion": {"method": "The cell is parted between its two materials by 13 Å of vacuum, with a dipole correction, and relaxed. The change in the work of separation is the guest's energy on the faces less that in its lowest form at the interface (Rice and Wang's measure), so a positive one strengthens it and a negative one embrittles it. This is ideal brittle parting, with no plasticity, and it matters only as far as the guest gathers there. r²SCAN relaxed 4 of the potential's forms on the faces. The two materials stay joined at the cell's second interface.", "lab_check": "This sort missed its lab check, of the sign of a guest's effect on adhesion. With the guest in the lowest form that counted on either face, r²SCAN (in some cases r²SCAN+rVV10) had the right sign in 12 of 13 cases where it lowers a measured adhesion, and in 6 of 11 where it raises one (3 of 11 before we found values on oxides' faces unsound, and stopped counting them). With the guest kept on the wire's face those were 9 of 13 and 9 of 11. Most of the measurements are loose, and a bare face can be far more reactive than a real one.", "doubts": ["Some of these results are doubtful; see the notes after them."], "with_the_guest_on_the_face_of_the_wire": {"form": "in place of Al, 2.0 Å beneath the outermost plane of the face of NiAl", "r²SCAN": {"site_without_the_guest": {"neighbours": "8 Ni at a mean 2.46 Å and 6 Al at a mean 2.89 Å", "Voronoi_volume_A3": 11.5}, "guest_to_neighbours_A": {"Ni": [2.43, 2.43, 2.51, 2.51, 2.51, 2.51, 2.55, 2.55], "Al": [2.91, 2.91, 2.91, 2.91, 2.94, 2.95]}, "guest_Voronoi_volume_A3": 12.1, "largest_move_of_the_host_A": 0.11, "guest_Bader_charge_e": 1.15, "change_in_work_function_eV": -0.01, "segregation_energy_eV": -0.27}, "change_in_work_of_separation_eV_per_guest": {"r²SCAN": 0.28, "PBEsol": 0.25, "RPBE": 0.24}, "at_this_coverage": {"r²SCAN": {"J_m2": 0.05, "percent_of_the_clean_work": 1.3}}, "agreement": "The methods agree on the sign. In r²SCAN, PBEsol and RPBE it raises the work of separation of the interface. They span 0.04 eV, or 14% of the largest."}, "with_the_guest_on_the_face_of_the_other_material": {"form": "1.8 Å beyond the outermost plane of the face of Ru, with one Al site left empty on the other face", "r²SCAN": {"site_without_the_guest": {"neighbours": "6 Ni at a mean 2.51 Å and 4 Al at a mean 2.89 Å"}, "guest_to_neighbours_A": {"Ru": [2.37, 2.38, 2.39]}, "largest_move_of_the_host_A": 0.13, "guest_Bader_charge_e": 0.87, "change_in_work_function_eV": -0.85, "segregation_energy_eV": 1.77}, "change_in_work_of_separation_eV_per_guest": {"r²SCAN": 2.32, "PBEsol": 2.37, "RPBE": 1.98}, "at_this_coverage": {"r²SCAN": {"J_m2": 0.4, "percent_of_the_clean_work": 10.8}}, "agreement": "The methods agree on the sign. In r²SCAN, PBEsol and RPBE it raises the work of this parting, which isn't the easiest. They span 0.39 eV, or 16% of the largest."}, "notes_on_the_results": {"doubts": ["The clean NiAl parts more easily within itself, so this isn't where the joint would break, and its own atoms may also gain by staying on the other face."]}}, "structure": {"about": "The lowest form at the interface, relaxed in r²SCAN, in Å, from the guest outwards. The interface is normal to z.", "cell": [[0.0, 8.099, 0.0], [-11.454, -4.05, 0.0], [-1.27, 0.0, 22.998]], "atoms": "Ta 0.00 0.00 0.00; Ru 0.27 0.96 2.19; Ni -1.69 -1.85 -0.09; Ni 1.74 -1.83 -0.13; Ni 1.23 2.25 -0.11; Ni -1.43 0.18 -2.13; Ni 1.47 0.18 -2.11; Ni -1.29 2.26 -0.24; Ru 0.20 -1.85 1.98; Al 0.02 -1.84 -2.14; Al -2.90 0.29 -0.07; Al 2.94 0.39 -0.09; Ru -2.01 -0.49 2.15; Al 0.03 2.22 -2.21; Ru 2.50 -0.54 2.13; Al 0.00 -3.62 -0.09; Ru -2.09 2.22 2.10; Ru 2.59 2.24 2.04; Al -2.86 -1.83 -2.21; Al 2.89 -1.83 -2.23; Ru 0.26 3.53 2.15; Al 0.02 0.20 -4.17; Al -2.84 2.22 -2.14; Al 2.86 2.22 -2.13; Ru -2.01 -3.18 2.15; Ru 0.99 -0.48 4.24; Ru -1.30 0.88 4.24; Ru 2.51 -3.10 2.14; Ni 4.22 -1.83 -0.25; Ni -1.42 -3.83 -2.12; Ni -4.31 -1.84 -0.32; Ni -1.41 -1.83 -4.18; Ni 1.44 -1.83 -4.20; Ni -4.29 0.22 -2.15; Ni 4.31 0.21 -2.14; Ru -1.30 -1.83 4.27; Ni -4.33 2.22 -0.14; Ru -4.32 0.88 2.13; Al -2.92 -3.94 -0.08; Ni -1.42 2.22 -4.20; Ru 1.02 2.24 4.31; Ni 1.46 4.25 -2.11; Ni 1.46 2.22 -4.20; Ni 4.48 2.23 -0.12; Al 2.94 4.07 -0.09; Al -2.85 0.20 -4.19; Al 2.88 0.20 -4.19; Ru -4.32 -1.82 2.13; Ru 4.80 0.91 2.13; Ru 0.99 -3.18 4.24; Ru 3.27 0.87 4.23; Ru -3.59 -0.48 4.24; Ru 4.89 -1.82 2.11; Ru 3.31 -1.82 4.22; Al 0.02 -3.85 -4.17; Ru -1.29 3.56 4.23; Al -5.69 0.26 -0.08; Ru -3.60 2.23 4.25; Ni -4.29 -3.87 -2.15; Ni -4.28 -1.83 -4.21; Ni 4.32 -1.83 -4.20; Ru 4.81 3.55 2.14; Al -2.84 -3.86 -4.18; Ni -1.41 0.20 -6.20; Ni -4.28 2.22 -4.16; Ni 1.44 0.19 -6.21; Ru -3.58 -3.16 4.23; Al 5.73 -1.83 -2.16; Ni 4.30 2.22 -4.19; Ni 4.31 4.23 -2.14; Ru 3.28 3.58 4.24; Ru 0.24 0.88 6.39; Al 0.01 -1.83 -6.20; Al 5.73 2.22 -2.21; Ru 0.23 -1.83 6.32; Al 0.02 2.22 -6.21; Al 2.87 4.24 -4.18; Ru -4.33 -4.52 2.13; Ru -2.05 -0.48 6.39; Ru 2.52 -0.49 6.38; Al -5.70 -3.92 -0.08; Ru -2.08 2.22 6.34; Al -2.84 -1.83 -6.21; Al 2.88 -1.83 -6.21; Al 5.74 0.19 -4.19; Al -2.85 2.22 -6.21; Ru 2.55 2.22 6.35; Al 2.88 2.22 -6.22; Ru -5.88 0.88 4.24; Ru 0.23 3.57 6.39; Ru -2.05 -3.18 6.38; Ni -1.41 -3.86 -6.20; Ru -5.88 -1.82 4.21; Ni -4.28 0.19 -6.21; Ni 4.31 0.19 -6.22; Ni 1.45 4.24 -6.21; Ru -4.34 0.87 6.37; Ru -4.37 -1.83 6.39; Ru 4.81 0.88 6.36; Ru 4.82 -1.83 6.38; Al 0.02 0.20 -8.24; Al 5.74 4.25 -4.19; Ru 2.52 4.94 6.38; Ni -4.28 -3.85 -6.21; Ru 0.95 -0.50 8.45; Ni -1.40 -1.83 -8.22; Ni 1.43 -1.83 -8.22; Ru -5.88 -4.52 4.24; Ru -1.31 0.95 8.47; Ni -1.42 2.22 -8.22; Ni 1.45 2.22 -8.23; Al 5.75 -1.83 -6.21; Ni 4.31 4.25 -6.21; Al -2.84 0.20 -8.23; Al 2.87 0.20 -8.24; Al 5.73 2.22 -6.22; Ru 4.81 3.57 6.37; Ru 1.04 2.22 8.51; Ru -1.30 -1.83 8.59; Ru -4.34 -4.52 6.36; Ru 0.95 -3.15 8.45; Al 0.02 -3.85 -8.24; Ru 3.25 0.87 8.47; Ru -3.57 -0.54 8.46; Ru -1.31 3.49 8.47; Ru 3.29 -1.83 8.47; Ni -4.28 -1.83 -8.22; Ni 4.31 -1.83 -8.22; Al -2.84 -3.86 -8.23; Ni -4.26 2.22 -8.24; Ru -3.67 2.22 8.54; Ni 4.30 2.22 -8.26; Ru -3.57 -3.11 8.46; Al 2.87 4.24 -8.24; Ru 3.25 3.58 8.47; Al 5.74 0.20 -8.23; Ru -5.87 0.89 8.47; Ni -1.41 0.19 -10.29; Ni 1.44 0.19 -10.30; Al 0.01 2.22 -10.20; Al 0.02 -1.83 -10.28; Ru -5.94 -1.83 8.49; Al -2.83 -1.83 -10.19; Al 2.87 -1.82 -10.20; Al -1.25 -0.03 10.69; Al 1.65 0.33 10.68; Ni 0.43 -1.83 10.69; Al -2.82 2.22 -10.28; Al 5.74 4.25 -8.23; Al 2.85 2.22 -10.30; Ni -0.05 2.22 10.74; Ni -1.41 -3.84 -10.30; Ni -4.27 0.22 -10.27; Ni 4.31 0.22 -10.27; Ni 1.44 4.26 -10.30; Ni -2.93 -1.83 10.71; Ni -2.50 2.22 10.75; Ru -5.87 -4.54 8.47; Al -1.25 -3.63 10.69; Ni 3.15 2.22 10.72; Ni 3.01 -1.83 10.90; Al -4.15 0.35 10.68; Al 1.65 4.11 10.68; Al 4.47 0.22 10.68; Ni -4.27 -3.87 -10.26; Al 5.75 -1.83 -10.22; Ni 4.30 4.23 -10.27; Al 5.76 2.22 -10.24; Al -4.15 -4.01 10.68; Ni -5.47 -1.83 10.88; Al 4.47 4.23 10.68; Ni -5.66 2.22 10.73"}, "run_times": ["relaxations with the learned potential PET-MAD, which propose the guest's sites, 3 runs (128 to 172 atoms): 56 to 506 s each on 16 vCPUs (AMD EPYC).", "r²SCAN relaxation, 13 runs (128 to 172 atoms): 86 to 626 s each on 8 vCPUs (AMD EPYC, AMD EPYC 9755, Intel Xeon 6975P-C).", "r²SCAN single point, with a search for lower electronic states, in the DFT code, 3 runs (128 to 172 atoms): 30 to 83 s each on one H200.", "PBEsol stresses of the perfect crystal, for its lattice, in the DFT code (2 atoms): 5 s on 16 vCPUs (AMD EPYC).", "PBEsol single point, with a search for lower electronic states, in the DFT code, 2 runs (128 to 172 atoms): 24 to 27 s each on one H200.", "PBEsol single point, with a search for lower electronic states, in the DFT code, 2 runs (128 to 172 atoms): 56 to 765 s each on 16 vCPUs (AMD EPYC).", "RPBE stresses of the perfect crystal, for its lattice, in the DFT code (2 atoms): 7 s on 16 vCPUs (AMD EPYC).", "RPBE single point, with a search for lower electronic states, in the DFT code, 5 runs (128 to 172 atoms): 19 to 41 s each on one H100.", "RPBE single point, with a search for lower electronic states, in the DFT code, 2 runs (128 to 172 atoms): 88 to 796 s each on 16 vCPUs (AMD EPYC).", "r²SCAN single point, with a search for lower electronic states, in the DFT code (172 atoms): 1,524 s on 16 vCPUs (Intel Xeon).", "r²SCAN single point, with a search for lower electronic states, in the DFT code, 10 runs (172 atoms): 64 to 104 s each on one H100.", "PBEsol single point, with a search for lower electronic states, in the DFT code, 4 runs (172 atoms): 29 to 40 s each on one H100.", "RPBE single point, with a search for lower electronic states, in the DFT code (172 atoms): 24 s on one H200.", "r²SCAN relaxation (172 atoms): 15 s on one H200.", "r²SCAN relaxation, 5 runs (172 atoms): 15 to 22 s each on one H100."]}